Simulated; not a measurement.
{"formula": "Ti3Rh2IrGa3", "space_group": "P-62m", "property": "Mössbauer parameters", "of": {"nucleus": "193Ir"}, "method": {"name": "r²SCAN", "program": "dft", "known_error": "These runs use the DFT code's usual PAW data, as the ground state did."}, "notes": ["The hyperfine field rests on the calculated magnetic order, leaves out its orbital and dipolar parts, which can be as large, and isn't given as a value. It has hardly been tested at this nucleus, and may be several times off.", "Spin–orbit coupling is left out, which can move the gradients at and beside Ir. In our tests it moved some heavy elements' by next to nothing, and Bi's in Bi₂Se₃ by over half.", "The gradients are those of the magnetic state, whose order, uneven filling of the orbitals or slight distortion can give a site a gradient or an asymmetry that the structure's symmetry forbids.", "The remaining notes are on the crystal's structure and ground state.", "r²SCAN can give a metal moments that are too large, or that the real one lacks, and can choose the wrong order."], "caution": "The crystal's structure or ground state is in some doubt; see the notes after the results.", "structure": {"cell": {"a": 7.313, "c": 2.901}, "sites": [["Ti", "3f", 0.2996, 0, 0], ["Rh", "2c", "1/3", "2/3", 0], ["Ir", "1b", 0, 0, 0.5], ["Ga", "3g", 0.6328, 0, 0.5]], "relaxed_in": "r²SCAN", "starting_structure": "a calculated one from the Alexandria database"}, "values": {"sites": {"Ir": {"isomer_shift_mm_per_s": 1.36, "quadrupole_splitting_mm_per_s": 1.78, "Vzz_1e21_V_per_m2": 11.5, "asymmetry": 0.04, "Vzz_axis": "along c (towards a neighbouring Ir)", "contact_hyperfine_field_T": null}}}, "ground_state": {"method": "r²SCAN", "program": "dft", "energy_above_hull_meV_per_atom": 109, "magnetic_order": "ferrimagnetic", "kind_of_order_is_decided_in_this_method": false}, "notes_on_the_results": {"notes": ["The parameters are for atoms at rest. Velocities are for the γ ray of 73 keV. The splitting has the sign of eQVzz, for the ground level's tabulated quadrupole moment Q of +751 mb (Stone, IAEA, INDC(NDS)-0833, 2021).", "At Ir the calculation gives a contact hyperfine field of −5.5 T, counted as positive along the crystal's net spin moment.", "By Löwdin's projections in the DFT code, Ir's d orbitals hold 7.94 electrons, and dxy + dx²−y² − (dxz + dyz)/2 − dz² is +0.04, with z along the axis of Vzz. These counts move charge from anions to cations, so they compare only between sites with like neighbours, and to about 0.03 electron. A positive imbalance makes Vzz more positive, but uneven p orbitals, which aren't counted, often outweigh it.", "The isomer shift is against Ir metal, from the density at the nucleus by a straight line that is fitted to the measured shifts of 7 sites. So few sites make the known error itself unsure, and five of them are complex ions, which we calculated in salts of our own choice.", "The remaining notes are on the crystal's structure and ground state.", "The magnetic order is undecided, since the lowest states are too close to rank with confidence."]}, "run_times": {"this_property": ["r²SCAN single point with electric field gradients (9 atoms, 3,072 k-points, spin-polarised): 2.6 min on 16 vCPUs (Intel Xeon).", "r²SCAN single point with electric field gradients on a coarser k-mesh as a check (9 atoms, 1,440 k-points, spin-polarised): 78 s on 16 vCPUs (Intel Xeon).", "r²SCAN single point (9 atoms, 960 k-points, spin-polarised): 84 s on 16 vCPUs (Intel Xeon).", "Together these used 85 vCPU-minutes."]}}